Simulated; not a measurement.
{"formula": "Fe4Sb12Te", "space_group": "Im-3", "property": "relaxed structure and formation energy", "method": {"name": "r²SCAN", "program": "dft", "known_error": "On magnetic metals in our tests, it missed measured formation enthalpies by 0.08 eV per atom and volumes by 2% on average. Its competing phases and elements may have used any of our builds. Put on one zero, their energies agreed within 0.13 meV per atom in nine of ten, but about one magnetic run in fifty ended in another state."}, "notes": ["A learned potential took the relaxation's first steps, and DFT finished it. No distortion of lower symmetry was looked for, except any that an order of spins or orbitals brings, so the crystal may be unstable against one.", "The values with spin–orbit coupling rest on a further run, with no atom moved and the spins started along c. All the others leave it out.", "The hull is built from a list of measured and predicted phases of these elements, in the same method. Most of those were relaxed by a learned potential and then loosely by DFT, which in a few left the potential's cell as it was.", "In our tests the cohesive energies of 22 transition metals missed by 0.4 eV per atom on average, and a compound carries its elements' errors in proportion.", "The states at the Fermi level are averaged over about 0.1 eV.", "Our list of phases has no other structure of this formula, so none was compared.", "r²SCAN can give a metal moments that are too large, or that the real one lacks, and can choose the wrong order.", "r²SCAN puts the magnetic metals Cr, Fe and Co too low in energy beside many of their compounds, so this crystal's energy above the hull may be too high."], "caution": "Some of these results are doubtful; see the notes after them.", "structure": {"cell": {"a": 9.294}, "sites": [["Fe", "8c", 0.25, 0.25, 0.25], ["Sb", "24g", 0, 0.1561, 0.3378], ["Te", "2a", 0, 0, 0]], "relaxed_in": "r²SCAN", "before_relaxation": {"source": "a calculated one from the Alexandria database", "space_group": "Im-3", "cell": {"a": 9.247}, "sites": [["Fe", "8c", 0.25, 0.25, 0.25], ["Sb", "24g", 0, 0.1595, 0.328], ["Te", "2a", 0, 0, 0]]}}, "values": {"formation_energy_eV_per_atom": 0.099, "energy_above_hull_meV_per_atom": 115, "cohesive_energy_eV_per_atom": 2.93, "band_gap_eV": 0.0, "states_at_fermi_level_per_eV_per_atom": 0.53, "unenhanced_sommerfeld_coefficient_mJ_per_K2_per_mol_of_atoms": 1.25, "density_g_per_cm3": 7.5, "volume_Å3_per_atom": 23.61, "magnetic_order": "antiferromagnetic", "kind_of_order_is_decided_in_this_method": false, "net_moment_μB_per_formula_unit": 0.0, "formation_energy_with_spin_orbit_eV_per_atom": 0.099, "band_gap_with_spin_orbit_eV": 0.0, "states_at_fermi_level_with_spin_orbit_per_eV_per_atom": 0.49, "dimensions_of_bonding": 3, "is_polar": false, "nearest_neighbours_Å": {"Fe–Sb": 2.61, "Sb–Te": 3.46}, "neighbours": {"Fe": "6 Sb at 2.61 Å [octahedron, angles 85 to 95°]", "Sb": "2 Fe at 2.61 Å (126° apart), 2 Sb at 2.90 and 3.01 Å and 1 Te at 3.46 Å", "Te": "12 Sb at 3.46 Å [distorted TeSb₁₂ icosahedron]"}, "lowest_mixture_of_other_formulas": [{"formula": "Sb", "share_of_atoms": 0.706}, {"formula": "Fe", "share_of_atoms": 0.176}, {"formula": "FeTe", "space_group": "Cmme", "share_of_atoms": 0.118, "formation_energy_eV_per_atom": -0.134, "structure_is_from": "the Materials Project"}], "energy_above_that_mixture_meV_per_atom": 115}, "notes_on_the_results": {"notes": ["The formation energy is relative to ferromagnetic bcc Fe, rhombohedral Sb and trigonal Te.", "The magnetic order is undecided, since the lowest states are too close to rank with confidence."]}, "run_times": {"relaxation_and_ground_state": ["The learned potential PET-OMat, first guess at the structure, which DFT may not use (17 atoms): 6 s on 4 vCPUs (AMD EPYC).", "r²SCAN single point, 5 runs (17 atoms): from 17 s (5×5×5 k-mesh, light settings) to 38 s (108 k-points, spin-polarised, light settings) on 4 vCPUs (Intel Xeon), summing to 2.4 min.", "r²SCAN single point, 8 runs (spin-polarised, light settings): from 10 s (17 atoms, 5×5×5 k-mesh) to 39 s (34 atoms, 54 k-points) on 16 vCPUs (Intel Xeon), summing to 3.6 min.", "r²SCAN relaxation, 8 runs (spin-polarised): from 17 s (17 atoms, 6×6×6 k-mesh, 2 steps) to 45 s (17 atoms, 5×5×5 k-mesh, 5 steps) on 16 vCPUs, summing to 4.0 min.", "r²SCAN single point with band energies (34 atoms, 108 k-points, bands at 32 k-points, spin-polarised): 1.7 min on 16 vCPUs (Intel Xeon).", "r²SCAN single point with density of states (34 atoms, 32 k-points, 256-point k-mesh for the density of states, spin-polarised): 65 s on 16 vCPUs (Intel Xeon).", "r²SCAN+SOC single point with density of states (34 atoms, 32 k-points, 256-point k-mesh for the density of states): 8.4 min on 16 vCPUs (Intel Xeon).", "Together these used 5.2 vCPU-hours."]}}